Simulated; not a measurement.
{"formula": "C6H19N4O7P", "space_group": "P2_1", "property": "relaxed structure and formation energy", "method": {"name": "r²SCAN+rVV10", "program": "dft", "known_error": "On molecular and organic crystals with hydrogen in our tests, none with a Hubbard U, it put 14 formation energies 0.1 eV per atom below their measured enthalpies, and made volumes 5% too small, on average. Its competing phases and elements may have used any of our builds. Put on one zero, their energies agreed within 0.13 meV per atom in nine of ten, but about one magnetic run in fifty ended in another state."}, "notes": ["A learned potential took the relaxation's first steps, and DFT finished it. No distortion of lower symmetry was looked for, except any that an order of spins or orbitals brings, so the crystal may be unstable against one.", "The hull is built from a list of measured and predicted phases of these elements, in the same method. Most of those were relaxed by a learned potential and then loosely by DFT, which in a few left the potential's cell as it was.", "The formation energy leaves out zero-point energy, which matters with so much hydrogen, and in our tests those of compounds rich in N–H bonds lay 0.06 to 0.19 eV per atom below their measured enthalpies.", "The cohesive energy is relative to free atoms, and not to free molecules.", "An organic compound can lie far above the hull and still keep, since its bonds change only over high barriers.", "The groups are judged by their atoms' distances, and leave out bonds to metals.", "A label such as C1 counts that element's sites, in the structure's order.", "The formation energy is relative to graphite, H₂ molecules, black P (measured enthalpies usually start from red P or else from white P, which lies higher), O₂ molecules and N₂ molecules.", "Our list of phases has no other structure of this formula, so none was compared.", "In a crystal of molecules, the gap in r²SCAN+rVV10 was typically 35 to 45% narrower than by G₀W₀ in our tests."], "structure": {"cell": {"a": 7.228, "b": 7.913, "c": 10.439, "beta": 97.53}, "sites": [["C", "2a", 0.0576, 0, 0.4598], ["C", "2a", 0.1175, 0.8129, 0.274], ["C", "2a", 0.1649, 0.6692, 0.6904], ["C", "2a", 0.1983, 0.8885, 0.4031], ["C", "2a", 0.2617, 0.714, 0.2099], ["C", "2a", 0.305, 0.5426, 0.2745], ["H", "2a", 0.0023, 0.2314, 0.7158], ["H", "2a", 0.0687, 0.6156, 0.058], ["H", "2a", 0.0656, 0.9145, 0.2077], ["H", "2a", 0.0655, 0.427, 0.5255], ["H", "2a", 0.0782, 0.8757, 0.7854], ["H", "2a", 0.1044, 0.2294, 0.3668], ["H", "2a", 0.1196, 0.0485, 0.5536], ["H", "2a", 0.1635, 0.8055, 0.0282], ["H", "2a", 0.2461, 0.7898, 0.4729], ["H", "2a", 0.2915, 0.2653, 0.1894], ["H", "2a", 0.2942, 0.6265, 0.0292], ["H", "2a", 0.3027, 0.4638, 0.6221], ["H", "2a", 0.3206, 0.9655, 0.3907], ["H", "2a", 0.3172, 0.8372, 0.8106], ["H", "2a", 0.3859, 0.3742, 0.959], ["H", "2a", 0.3916, 0.786, 0.2142], ["H", "2a", 0.4085, 0.3522, 0.46], ["H", "2a", 0.4313, 0.5951, 0.736], ["H", "2a", 0.4297, 0.2, 0.5611], ["P", "2a", 0.3184, 0.1162, 0.0101], ["O", "2a", 0.1381, 0.0195, 0.9882], ["O", "2a", 0.1931, 0.4233, 0.2377], ["O", "2a", 0.2904, 0.2847, 0.9301], ["O", "2a", 0.3434, 0.2848, 0.5189], ["O", "2a", 0.3676, 0.1706, 0.1578], ["O", "2a", 0.4427, 0.5308, 0.3599], ["O", "2a", 0.4867, 0.0183, 0.9788], ["N", "2a", -0.0028, 0.6432, 0.6238], ["N", "2a", 0.1912, 0.6877, 0.0713], ["N", "2a", 0.1883, 0.8023, 0.7702], ["N", "2a", 0.3095, 0.5696, 0.6788]], "relaxed_in": "r²SCAN+rVV10", "before_relaxation": {"source": "a measured one from the Crystallography Open Database", "space_group": "P2_1", "cell": {"a": 7.319, "b": 7.912, "c": 10.779, "beta": 98.05}, "sites": [["C", "2a", 0.0515, 0, 0.4521], ["C", "2a", 0.1114, 0.8135, 0.2709], ["C", "2a", 0.1688, 0.6717, 0.6928], ["C", "2a", 0.1905, 0.8883, 0.3975], ["C", "2a", 0.2544, 0.7127, 0.2106], ["C", "2a", 0.2957, 0.5415, 0.2752], ["H", "2a", 0.008, 0.2317, 0.7188], ["H", "2a", 0.065, 0.6125, 0.063], ["H", "2a", 0.0648, 0.9166, 0.2075], ["H", "2a", 0.0692, 0.4268, 0.5335], ["H", "2a", 0.0812, 0.8763, 0.7847], ["H", "2a", 0.0994, 0.2305, 0.3613], ["H", "2a", 0.1141, 0.0479, 0.5461], ["H", "2a", 0.1626, 0.8029, 0.0328], ["H", "2a", 0.2361, 0.7871, 0.4658], ["H", "2a", 0.2879, 0.2633, 0.1847], ["H", "2a", 0.2897, 0.6239, 0.0353], ["H", "2a", 0.3033, 0.4678, 0.6272], ["H", "2a", 0.3146, 0.9647, 0.3879], ["H", "2a", 0.3206, 0.8369, 0.8105], ["H", "2a", 0.3839, 0.3759, 0.9593], ["H", "2a", 0.3868, 0.7835, 0.2154], ["H", "2a", 0.4053, 0.3505, 0.4652], ["H", "2a", 0.433, 0.5985, 0.7382], ["H", "2a", 0.4347, 0.2012, 0.5635], ["P", "2a", 0.3221, 0.1176, 0.0111], ["O", "2a", 0.1467, 0.0179, 0.9881], ["O", "2a", 0.188, 0.4209, 0.2372], ["O", "2a", 0.2905, 0.2857, 0.9341], ["O", "2a", 0.3444, 0.2848, 0.523], ["O", "2a", 0.3669, 0.1718, 0.1542], ["O", "2a", 0.4278, 0.5329, 0.3614], ["O", "2a", 0.4915, 0.0256, 0.9825], ["N", "2a", 0.0025, 0.6447, 0.6285], ["N", "2a", 0.1859, 0.6854, 0.0754], ["N", "2a", 0.1925, 0.805, 0.77], ["N", "2a", 0.3122, 0.5727, 0.6818]]}}, "values": {"formation_energy_eV_per_atom": -0.72, "energy_above_hull_meV_per_atom": 80, "cohesive_energy_eV_per_atom": 4.32, "band_gap_eV": 5.61, "gap_is_direct": false, "least_direct_gap_eV": 5.63, "density_g_per_cm3": 1.63, "volume_Å3_per_atom": 8.0, "magnetic_order": "none", "covalent_groups_of_non_metals_per_formula_unit": {"C6H15N4O2": 1, "H2PO4": 1, "H2O": 1}, "dimensions_of_bonding": 0, "is_polar": true, "nearest_neighbours_Å": {"H–O": 0.98, "H–N": 1.01, "C–H": 1.09, "C–O": 1.25, "C–N": 1.33, "P–O": 1.5}, "neighbours": {"C1": "2 H at 1.09 Å (108° apart), 1 N at 1.45 Å and 1 C at 1.52 Å (N–C–C 111°)", "C2 and C4": "2 H at 1.09 to 1.10 Å (106 to 107° apart) and 2 C at 1.52 to 1.53 Å (C–C–C 112 to 113°)", "C3": "3 N (2 at 1.33 and 1 at 1.34 Å)", "C5": "1 H at 1.09 Å, 1 N at 1.48 Å and 2 C at 1.53 Å", "C6": "2 O at 1.25 and 1.27 Å (125° apart) and 1 C at 1.53 Å", "H1, H3, H4, H7, H9, H13 and H16": "1 C at 1.09 to 1.10 Å", "H2 and H8": "1 N at 1.04 to 1.05 Å, facing 1 O at 1.69 to 1.75 Å (N–H···O 168 to 170°)", "H5, H11, H12 and H18": "1 N at 1.01 to 1.03 Å, facing 1 O at 1.81 to 1.98 Å (N–H···O 151 to 171°)", "H6": "1 N at 1.02 Å, facing 1 O at 2.19 Å (N–H···O 143°)", "H10 and H15": "1 O at 1.01 Å, facing 1 O at 1.55 Å (O–H···O 171 to 174°)", "H14": "1 N at 1.01 Å, facing 1 O at 2.47 Å (N–H···O 143°)", "H17 and H19": "1 O at 0.98 Å, facing 1 O at 1.77 to 1.79 Å (O–H···O 155 to 172°)", "P": "4 O at 1.50 to 1.59 Å", "O1 and O7": "1 P at 1.50 to 1.51 Å", "O2 and O6": "1 C at 1.25 to 1.27 Å", "O3 and O5": "1 H at 1.01 Å and 1 P at 1.57 to 1.59 Å", "O4": "2 H at 0.98 Å (109° apart)", "N1": "1 H at 1.02 Å and 2 C at 1.33 and 1.45 Å (C–N–C 126°)", "N2": "3 H (1 at 1.03, 1 at 1.04 and 1 at 1.05 Å) and 1 C at 1.48 Å", "N3 and N4": "2 H at 1.01 to 1.02 Å (118 to 119° apart) and 1 C at 1.33 to 1.34 Å"}, "lowest_mixture_of_other_formulas": [{"formula": "(NH4)7(HPO4)2(PO4)", "space_group": "P2_1", "share_of_atoms": 0.469, "formation_energy_eV_per_atom": -1.047, "structure_is_from": "the Materials Project"}, {"formula": "(NH4)2CO3·H2O", "space_group": "Pnma", "share_of_atoms": 0.23, "formation_energy_eV_per_atom": -0.855, "structure_is_from": "OQMD"}, {"formula": "C", "share_of_atoms": 0.149}, {"formula": "NH3·H2O", "space_group": "Pbca", "share_of_atoms": 0.126, "formation_energy_eV_per_atom": -0.675}, {"formula": "H2O", "space_group": "R-3", "share_of_atoms": 0.027, "formation_energy_eV_per_atom": -1.067, "structure_is_from": "the Materials Project"}], "energy_above_that_mixture_meV_per_atom": 80}, "measured": ["Measured at 130 K: a = 7.319 Å, b = 7.912 Å, c = 10.779 Å and β = 98.05° (Espinosa et al., Acta Crystallographica B, 1996; COD 2101537). The relaxed volume is 4.2% smaller. In the measured cell, the relaxed fractional coordinates put every atom within 0.12 Å of its measured place.", "Measured: volume 8.35 Å³/atom (130 K, diffraction).", "Measured: volume 8.41 Å³/atom (130 K, diffraction)."], "notes_on_the_results": {"notes": ["The strongest bonds, judged by their lengths, form separate C₆H₁₅O₂N₄, H₂PO₄ and H₂O groups, and the shortest contact between those is H–O at 1.55 Å. That joins two of one kind of part, and not parts of different kinds. Between atoms other than H it is O–O at 2.55 Å.", "No moments survive from a start with parallel spins.", "The band gap is indirect, from Γ to the zone-boundary point k = (0, 0, 0.5). The least direct gap lies at Γ. Here k is in the reciprocal axes of the conventional cell."]}, "run_times": {"relaxation_and_ground_state": ["The learned potential PET-MAD, first guess at the structure, which DFT may not use (74 atoms): 89 s on 4 vCPUs (AMD EPYC).", "r²SCAN+rVV10 single point (74 atoms, 18 k-points, spin-polarised): 42 s on 16 vCPUs (Intel Xeon).", "r²SCAN+rVV10 relaxation, 2 runs (74 atoms): 29 s (18 k-points, 12 steps) and 56 s (72 k-points, 2 steps) on 16 vCPUs.", "r²SCAN+rVV10 single point with band energies, 2 runs (74 atoms, 24 k-points): 20 s (bands at 37 k-points) and 39 s (bands at 69 k-points) on 16 vCPUs (AMD EPYC).", "Together these used 56 vCPU-minutes."]}}